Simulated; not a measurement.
{"formula": "Y4Al4O11", "space_group": "Pm", "property": "effective masses", "method": {"name": "r²SCAN without spin–orbit coupling or phonons, as the bare bands' conductivity masses, averaged over each edge's carriers at 300 K", "program": "The DFT code and BoltzTraP2 26.3.1", "known_error": "In our tests against HSE06 with spin–orbit coupling, r²SCAN's mean masses were 8% off for the electrons of 12 semiconductors and 13% off for the holes of nine, which were mostly too light."}, "notes": ["A carrier's mass is the harmonic mean over directions.", "The distance to the next band is the least at one k-point, among the states within 0.1 eV of the edge.", "Coordinates of k are in the reciprocal axes of the conventional cell.", "The remaining notes are on the crystal's structure and ground state.", "The gap in r²SCAN is typically 20 to 30% too narrow, by our tests."], "values": {"electron_mass_mₑ": 2.2, "electron_masses_by_direction_mₑ": {"at 18° from [10−1]": 1.2, "at 16° from [101]": 3.3, "along b": 4.5}, "electron_density_of_states_mass_mₑ": 2.7, "effective_density_of_conduction_states_at_300_K_per_cm3": 1.1e+20, "conduction_bottom_at": "zone-boundary point k = (0.5, 0, −0.5)", "distance_to_the_next_conduction_band_eV": 0.71, "hole_mass_mₑ": 1.2, "hole_masses_by_direction_mₑ": {"at 19° from the normal to the bc plane": 0.72, "at 19° from c": 1.1, "along b": 3.3}, "hole_density_of_states_mass_mₑ": 1.2, "effective_density_of_valence_states_at_300_K_per_cm3": 3.5e+19, "valence_top_at": "zone-boundary point k = (0.5, 0.5, −0.5)", "distance_to_the_next_valence_band_eV": "over 3"}, "structure": {"cell": {"a": 5.176, "b": 7.346, "c": 5.321, "beta": 90.16}, "sites": [["Y", "1a", 0, 0, 0], ["Y", "1a", 0.4789, 0, 0.5011], ["Y", "1b", 0.4996, 0.5, 0.6038], ["Y", "1b", 0.9801, 0.5, 0.1088], ["Al", "2c", 0.4905, 0.2509, 0.0527], ["Al", "2c", 0.9896, 0.2525, 0.554], ["O", "1a", 0.571, 0, 0.075], ["O", "1a", 0.9085, 0, 0.5735], ["O", "1b", 0.4084, 0.5, 0.0314], ["O", "2c", 0.1967, 0.2087, 0.2599], ["O", "2c", 0.2845, 0.208, 0.7585], ["O", "2c", 0.6969, 0.2939, 0.3463], ["O", "2c", 0.7841, 0.2918, 0.8473]], "relaxed_in": "r²SCAN", "starting_structure": "a calculated one from the Open Quantum Materials Database"}, "ground_state": {"method": "r²SCAN", "program": "dft", "energy_above_hull_meV_per_atom": 81, "magnetic_order": "none"}, "notes_on_the_results": {"notes": ["Holes, whose edge lies at the zone-boundary point k = (0.5, 0.5, −0.5): 0.72 mₑ at 19° from the normal to the bc plane, 1.14 at 19° from c and 3.32 along b, with a harmonic mean of 1.17. Their density-of-states mass, with all bands and valleys, is 1.24 mₑ. At the edge's own wavevector, the next band lies 3.74 eV lower. Among the states within 0.1 eV of the edge, that vertical distance falls to about 3.54 eV."]}, "run_times": {"this_property": ["r²SCAN single point with band energies, 5 runs (19 atoms, 54 k-points): from 10 s (bands at 84 k-points) to 25 s (bands at 320 k-points) on 16 vCPUs (AMD EPYC), summing to 99 s.", "BoltzTraP2, band interpolation and Boltzmann transport (19 atoms, 3 bands, 591 irreducible k-points): 5 s on 4 vCPUs (Intel Xeon).", "Together these used 27 vCPU-minutes."]}}